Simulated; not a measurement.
{"formula": "Ba3SrN2F2", "space_group": "Cm", "property": "Pockels effect", "method": {"name": "r²SCAN perturbation theory for χ⁽²⁾, the Raman tensors, the Born charges and the vibrations at Γ, in a clamped cell at 0 K and at low optical frequency", "program": "The DFT code, with our own scripts for combining those by Veithen, Gonze and Ghosez's formula", "known_error": "In our tests on three crystals whose gaps in r²SCAN are under 1.5 eV, CdSe's r was 0.9 times the measured one, GaAs's 1.4 times, and CuCl's had the wrong sign."}, "notes": ["r is in Voigt's notation, with x along a, y along b and z normal to both. Symmetry gives the entries that aren't listed, and all change sign in the inverted crystal.", "Each largest value is over all polarisations of the light and directions of the field. The field's sense, which isn't given, is the one that makes r positive, and its parts' signs follow that.", "A field E changes the refractive index n by −n³rE/2.", "The electrons' and the ions' parts are given for the six largest entries only.", "The remaining notes are on the crystal's structure and ground state.", "The gap in r²SCAN is typically 20 to 30% too narrow, by our tests."], "values": {"largest_r_pm_per_V": 16.7, "largest_n3r_pm_per_V": 195, "largest_n3r_over_the_permittivity_along_the_field_pm_per_V": 5.75, "of_the_largest_r": {"light_polarised": "at θ = 50° from z and φ = 107° from x", "field": "at θ = 87° from z and φ = 110° from x", "electrons_part_pm_per_V": 2.46, "ions_part_pm_per_V": 14.3, "clamped_permittivity_along_the_field": 60.3, "vibrations_that_give_most": [{"frequency_cm-1": 76, "part_pm_per_V": 9.43, "kinetic_energy": "41% on F, 27% on Ba and 23% on Sr"}]}, "of_the_largest_n3r_over_the_permittivity": {"light_polarised": "at θ = 34° from z and φ = 100° from x", "field": "at θ = 74° from z and φ = −16° from x", "refractive_index": 2.277, "r_pm_per_V": 9.64, "electrons_part_pm_per_V": 2.02, "ions_part_pm_per_V": 7.62, "clamped_permittivity_along_the_field": 19.8, "vibrations_that_give_most": [{"frequency_cm-1": 76, "part_pm_per_V": 2.21, "kinetic_energy": "41% on F, 27% on Ba and 23% on Sr"}, {"frequency_cm-1": 143, "part_pm_per_V": 1.51, "kinetic_energy": "44% on F and 43% on Ba"}]}, "r_pm_per_V": {"r42": 14.8, "r33": -10.4, "r23": 8.03, "r21": -6.82, "r62": -5.11, "r53": -4.46, "r31": -4.17, "r13": -3.62, "r11": 2.34, "r51": 1.86}, "electrons_parts_pm_per_V": {"r42": 1.86, "r33": -3.16, "r23": 1.91, "r21": -1.08, "r62": -1.27, "r53": -1.62}, "ions_parts_pm_per_V": {"r42": 13.0, "r33": -7.26, "r23": 6.12, "r21": -5.73, "r62": -3.83, "r53": -2.84}, "refractive_indices_for_light_polarised": {"at θ = 84° from z and φ = 0° from x": 2.052, "along b": 2.267, "at θ = 6° from z and φ = 180° from x": 2.282}}, "structure": {"cell": {"a": 13.252, "b": 3.918, "c": 6.832, "beta": 99.78}, "sites": [["Ba", "2a", 0, 0, 0], ["Ba", "2a", 0.2276, 0, 0.7363], ["Ba", "2a", 0.4973, 0, 0.4917], ["Sr", "2a", 0.7211, 0, 0.2358], ["N", "2a", 0.1115, 0, 0.3585], ["N", "2a", 0.6103, 0, 0.8665], ["F", "2a", 0.3428, 0, 0.1334], ["F", "2a", 0.8486, 0, 0.5698]], "relaxed_in": "r²SCAN", "starting_structure": "a calculated one, made by putting other elements into a structure from the Materials Project or the Crystallography Open Database and relaxing it with the learned potential PET-OMat"}, "ground_state": {"method": "r²SCAN", "program": "dft", "energy_above_hull_meV_per_atom": 3, "magnetic_order": "none"}, "notes_on_the_results": {"notes": ["The electrons' response keeps r²SCAN's own gap, which is about 1.5 eV on its k-mesh, though a mesh can miss the band edges. The cell is clamped, as above its acoustic resonances, so the part that a piezoelectric strain adds is left out.", "The product n³r is largest for about the same light and field as r."]}, "run_times": {"this_property": ["r²SCAN DFPT Raman tensors and χ⁽²⁾ with their ground state (8 atoms, 144 k-points, 320-point k-mesh for the density and further k-points of its own for the field's response): 88 s on 16 vCPUs (AMD EPYC).", "r²SCAN DFPT Γ-point phonons, permittivity and Born charges with their ground state (8 atoms, 128 k-points, further k-points of its own for the field's response): 31 s on 16 vCPUs (AMD EPYC).", "r²SCAN DFPT Γ-point phonons with their ground state (8 atoms, 600 k-points): 75 s on 16 vCPUs (AMD EPYC).", "Together these used 52 vCPU-minutes."]}}